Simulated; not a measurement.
{"formula": "CoB", "space_group": "Pnma", "property": "the formation energy and the cohesive energy", "method": {"name": "the RPA on formation and cohesion, starting from the crystal as relaxed in r²SCAN", "program": "VASP 6.6.1", "as_run": ["VASP calculated the energy by the RPA, with exact exchange, on r²SCAN's orbitals, for the structure that r²SCAN relaxed, and moved no atom."], "by_quantity": ["formation energy: RPA; from ferromagnetic hcp Co", "cohesive energy: RPA"], "in_general": "Exact exchange plus correlation in the random-phase approximation (RPA), on r²SCAN's orbitals, for the relaxed crystal, its elements and most free atoms, without vibrations. It takes metals and magnets. In our tests it missed 41 measured formation enthalpies by 0.05 eV per atom on average, and r²SCAN by 0.07. Twelve light insulators' cohesive energies were 0.1 to 0.4 eV per atom below the measurements in Goldzak et al. (2022). VASP gives the exchange and correlation energies. In a second check, our DFT code repeats them for the crystal and most elements, but no free atom. Our own scripts combine and extrapolate runs with several cutoffs, k-meshes, boxes and frozen cores.", "caveats": ["The error is judged from the changes with the k-mesh and from tests against a second program. The cohesive energy's error also has an allowance for the free atoms, which is largest, and partly a guess, for an open d shell. Both errors leave out the RPA's own error.", "The RPA's orbitals, r²SCAN's and not PBEsol's, were chosen here partly because they matched measured energies and volumes slightly better, in tests that may have included this crystal."]}, "notes": ["VASP calculated the energy by the RPA, with exact exchange, on r²SCAN's orbitals, for the structure that r²SCAN relaxed, and moved no atom.", "The error is judged from the changes with the k-mesh and from tests against a second program. The cohesive energy's error also has an allowance for the free atoms, which is largest, and partly a guess, for an open d shell. Both errors leave out the RPA's own error. Between two forms of one formula the elements cancel, which usually leaves an error of 0.01 to 0.025 eV per atom. The calculations went as far as 60 k-points for CoB, with reduced cutoffs on the finest mesh."], "values": {"formation_energy_by_the_RPA_in_eV_per_atom": "-0.27 (from ferromagnetic hcp Co)", "cohesive_energy_by_the_RPA_in_eV_per_atom": 5.18}, "structure": {"cell": {"a": 5.114, "b": 3.044, "c": 3.881}, "sites": [["Co", "4c", 0.1771, 0.25, 0.1275], ["B", "4c", 0.0323, 0.25, 0.6251]], "relaxed_in": "r²SCAN", "starting_structure": "a measured one from the Crystallography Open Database"}, "notes_on_the_results": {"notes": ["Formation energy by the RPA: −0.27 ± 0.04 eV per atom, from ferromagnetic hcp Co (space group P6_3/mmc) and α-rhombohedral B (space group R-3m), whose energies were found beforehand. r²SCAN makes the moments of metallic Co too large, so the magnetic part of its energy is the RPA's on PBEsol's orbitals, which in VASP raises the metal's energy by 0.09 eV for each Co atom. Solid Co and B are as r²SCAN+rVV10 relaxed them.", "r²SCAN itself gives a formation energy of −0.287 eV per atom, from ferromagnetic fcc Co (space group Fm-3m, lower in r²SCAN than its usual form). From the RPA's forms of the elements it would give about −0.30.", "Cohesive energy by the RPA: 5.18 ± 0.31 eV per atom, from free atoms, without zero-point motion. For comparison, it gives 4.2 ± 0.6 for ferromagnetic hcp Co and 5.59 for α-rhombohedral B, in eV per atom.", "r²SCAN itself gives a cohesive energy of 5.75 eV per atom. On the same structure as the RPA, exact exchange alone gives −2.2 eV per atom, so that without correlation the crystal wouldn't be bound."], "on_the_method": {"uncertainty_of_the_calculation": {"formation energy": "0.04 eV per atom", "cohesive energy": "0.31 eV per atom"}}}, "run_times": {"this_calculation": ["Choice of k-meshes: 1 s on 4 vCPUs (Intel Xeon).", "VASP, r²SCAN ground state (8 atoms, 3,456 k-points): 7.2 min on 16 vCPUs (AMD EPYC).", "VASP, RPA@r²SCAN total energy with its ground state (8 atoms, 18 k-points, 460 eV cutoff, all bands, 307 eV response cutoff): 13 min on 32 vCPUs (AMD EPYC).", "VASP, RPA@r²SCAN total energy at reduced cutoffs with its ground state, 2 runs (8 atoms, 380 eV cutoff, bands to 220 eV, 150 eV response cutoff): 1.7 min (18 k-points) and 3.9 min (24 k-points) on 16 vCPUs.", "VASP, RPA@r²SCAN total energy at reduced cutoffs with its ground state (8 atoms, 60 k-points, 380 eV cutoff, bands to 220 eV, 150 eV response cutoff): 9.3 min on 32 vCPUs (AMD EPYC).", "Together these used 15 vCPU-hours."]}}